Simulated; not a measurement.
{"formula": "K2TiBr2Cl4", "space_group": "I4/mmm", "property": "refractive index and optical absorption", "method": {"name": "r²SCAN+rVV10 by independent particles, moved to HSE06's gap, without excitons, local fields, phonons or spin–orbit coupling", "program": "dft", "known_error": "In our tests on 54 crystals with direct gaps over 1.2 eV, it missed the refractive index measured below the gap by 3% on average, while Abbe numbers were about a quarter too high, and absorption near the edge was often only half the measured."}, "notes": ["The onsets share the error of HSE06's gap. We have no test on such crystals, and in our tests on other compounds of early transition metals HSE06 was usually wider than the measured gap, mostly an edge of absorption, by 0.4 to 1.0 eV.", "The remaining notes are on the crystal's structure and ground state.", "The gap of a halide in r²SCAN+rVV10 is typically 25 to 35% too narrow, by our tests."], "caution": "Some of these results are doubtful; see the notes after them.", "structure": {"cell": {"a": 6.918, "c": 10.13}, "sites": [["K", "4d", 0, 0.5, 0.25], ["Ti", "2a", 0, 0, 0], ["Br", "4e", 0, 0, 0.2493], ["Cl", "8h", 0.2384, 0.2384, 0]], "relaxed_in": "r²SCAN+rVV10", "starting_structure": "a calculated one from the Alexandria database"}, "values": {"refractive_index_at_long_wavelengths": 1.95, "electronic_permittivity": 3.82, "refractive_index_at_589_nm": 2.07, "refractive_index_at_589_nm_by_polarisation": {"across c": 2.05, "along c": 2.13}, "birefringence_at_long_wavelengths": 0.055, "birefringence_at_589_nm": 0.08, "abbe_number": 8.8, "onset_of_direct_absorption_at_1_per_μm_eV": 3.09, "onset_above_band_gap_eV": 0.13, "onset_of_direct_absorption_at_10_per_μm_eV": 3.32, "direct_absorption_at_589_nm_per_μm": 0, "efficiency_of_an_ideal_solar_cell_0.5_μm_thick_by_direct_absorption_percent": 3.8}, "ground_state": {"method": "r²SCAN+rVV10", "program": "dft", "energy_above_hull_meV_per_atom": 5, "magnetic_order": "none"}, "notes_on_the_results": {"notes": ["Every transition is moved up by 0.96 eV, which makes the least direct gap 2.97 eV, as in HSE06. That is also its band gap, to within 0.02 eV.", "The transition across r²SCAN+rVV10's least direct gap, at Γ, is forbidden or nearly so: its Kane energy 2|p|²/m is under 0.01 eV. The first transition at that point whose mean Kane energy is 1 eV or more lies 0.41 eV higher.", "Some polarisation reaches 1 per μm at 3.05 eV, and at 3.21 eV all of them do, a spread of 0.16 eV. By axis, it is first reached at 3.05 eV across c and 3.21 eV along c.", "Up to 10 eV, the mean ε₂, smoothed by 0.1 eV, has peaks of 5.0 at 3.5 eV, 3.5 at 4.1 eV, 3.8 at 5.3 eV and 2.4 at 7.4 eV.", "Sunlight (AM1.5G) offers 2.1 mA/cm² above the band gap of 2.96 eV, of which a film 500 nm thick on a mirror, with no reflection at its front, absorbs 1.6. With only the radiative loss of a perfect absorber with that gap, a film's efficiency would be 3.8%.", "Spin–orbit coupling, which is left out, narrows the least direct gap by 0.13 eV, and may move the onsets by as much."]}, "run_times": {"this_property": ["HSE06 single point with band energies (9 atoms, 75 k-points, bands at 4 k-points): 32 s on 16 vCPUs (Intel Xeon).", "r²SCAN+rVV10 single point with independent-particle optics (9 atoms, 75 k-points, 85 bands, k·p interpolation between the k-points): 36 s on 4 vCPUs (Intel Xeon).", "r²SCAN+rVV10 single point with independent-particle optics (9 atoms, 75 k-points, 1 k-point for the optics, 22 empty bands): 23 s on 4 vCPUs (Intel Xeon).", "Together these used 12 vCPU-minutes."]}}